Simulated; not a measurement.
{"material": "Hf0.5Zr0.5O2 with Er on 6.25% of the cation sites and compensating vacancies on 1.56% of the O sites, as a (001) film at 0% biaxial strain", "series": ["Hf0.5Zr0.5O2 with 2 X on cation sites and 1 anion vacancy, in a cell of 32 formula units, as a (001) film at 0% strain: the element X changes", "Fluorite oxides with 2 Er on cation sites and 1 anion vacancy, in a cell of 32 formula units, as a (001) film at 0% strain: the host changes", "Hf0.5Zr0.5O2 with 2 Er on cation sites and 1 anion vacancy, in a cell of 32 formula units, as a (001) film: the strain changes"], "method": "Plane-wave PAW DFT in our DFT code, with static nuclei, in a neutral periodic cell of 32 formula units, Hf15Zr15Er2O63. Structures were searched with the learned potential PET-MAD, which also proposed the steps, and relaxed on r²SCAN+rVV10's forces at the k-point (¼, ¼, ¼). Values in r²SCAN, PBEsol and LDA are each relaxed again in that functional, on its own lattice, and HSE06's are single points on the r²SCAN+rVV10 structures. Energies, gaps and charges are taken on four k-points that include Γ, after a search for lower electronic states, which also tries spin in the main method, and in the others if the gap is narrow. A gap is between the last filled and the first empty level there, a defect's included. The smooth cutoff is centred at 570 eV, or 510 eV in HSE06. The film is a bulk cell with no surfaces, whose plane is held at this strain from the same composition's stress-free polar phase (positive is tensile). It can stretch and shear out of that plane. The polar phase's long axis is a, its polar and spacer layers alternate along b, and its polar axis is c. Space groups are those of the pure oxides. Each phase was tested for a plateau by relaxing its atoms further, towards 0.001 eV/Å, and then its cell if they moved, and any fall of over 0.5 meV per formula unit was kept. The cations are in one fixed quasi-random arrangement. The 4f shell of Er is held in the core. Coordinations are Hoppe's effective ones, with their weighted bond lengths. PET-MAD tried each compensating vacancy or guest anion on each site in turn, separately in each stress-free phase. The search for the tetragonal phase leans against forms in which Hf and Zr lose their eighth bond, and of two searches for a sevenfold phase, one that keeps it whole is preferred to one that half collapses. Each rival phase is clamped to the same plane, in the lowest of the orientations that fit it best. The polar phase has the film's named orientation, and is listed again in its own lowest one, which is the fair match for its rivals. Lattices are in the first one's axes. The orientations that are tried follow the pure phase's shape and symmetry, so with dopants or vacancies an untried one can lie lower. The other methods keep the main one's orientations, which needn't be their lowest, as the functionals differ in how far they favour a denser one. A phase that wasn't found may last in an orientation that fits less well. Two cells' levels are lined up by the mean electrostatic potential at their O atoms. There is no vibrational, surface or interface energy.", "known_errors": ["The checks against measurements give mean differences, for r²SCAN+rVV10 unless another method is named. Our marks were set beforehand. A value's is in brackets, and changes between compositions or stresses have to be within 50% of their size, with 80% going the right way.", "The polar phase's lattice constants, against measured ones of HfO2 with Ce, Y or Zr and of ZrO2: 0.6% off on 16 values (mark 1%). This met our marks.", "The HSE06 gap, against a film of Hf0.5Zr0.5O2: 6% too high on 1 value (mark 10%). This met our marks.", "The tetragonal phase's energy over the monoclinic's at 0 K, against the heats of that change in hot HfO2 and ZrO2: 28% too high on 2 values (mark 30%); the change is 98% off. This missed our marks.", "Whether the dopants with which one lab found a high remanent polarisation (Y, La, Sr, Ba, Nd, Sm and Er) favour polar over monoclinic HfO2, at 6.25%, more than those with a low one (Al, Ga, In, Mg, Co and Ni): 42 of 42 pairs go the right way. This met our marks. The order within either group wasn't tested.", "Which way HfO2's phases move with more Y, Sr, Ba, Mg or Ce, against experiment: 5 of 6 go the right way. This met our marks. The wrong one is Mg's.", "Other dopants weren't checked, nor the effects of vacancies or strain.", "VASP's r²SCAN+rVV10 differs by 6% on 23 energies (of 36 meV per formula unit on average).", "In undoped crystals, on 33 energies (of 47 meV per formula unit on average), the differences from the RPA are 6% for r²SCAN+rVV10, 33% for r²SCAN, 13% for PBEsol, 35% for LDA and 50% for HSE06.", "A doped cell's stress-free phases are searched twice, the second time harder. So a lower form may remain.", "Another quasi-random arrangement of the dopants changed 84 energies between phases by 24% on average, and 28 meV per formula unit at most."], "doubts": ["Some of these results are doubtful; see the notes after them."], "energy_over_the_polar_phase_meV_per_formula_unit": {"monoclinic (P2₁/c)": {"r²SCAN+rVV10": -21.7, "r²SCAN": -36.6, "PBEsol": -38.6, "LDA": -26.5, "HSE06": -45.2, "methods_agree_on_the_sign": "yes"}, "antipolar orthorhombic (Pbca)": {"r²SCAN+rVV10": -11.4, "r²SCAN": -7.8, "PBEsol": -8.8, "LDA": -10.7, "HSE06": -6.0, "methods_agree_on_the_sign": "yes"}, "tetragonal (P4₂/nmc)": {"r²SCAN+rVV10": 28.8, "r²SCAN": 30.2, "PBEsol": 27.6, "LDA": 20.4, "HSE06": 28.8, "methods_agree_on_the_sign": "yes"}, "best-oriented polar": {"r²SCAN+rVV10": 0.0, "r²SCAN": 0.0, "PBEsol": 0.0, "LDA": 0.0, "HSE06": 0.0, "methods_agree_on_the_sign": "too close to tell"}}, "lowest_of_these": {"r²SCAN+rVV10": "monoclinic", "r²SCAN": "monoclinic", "PBEsol": "monoclinic", "LDA": "monoclinic", "HSE06": "monoclinic"}, "changes": {"from": "Hf0.5Zr0.5O2 with Er on 6.25% of the cation sites and compensating vacancies on 1.56% of the O sites, stress-free", "the monoclinic (P2₁/c) phase's energy over that of the polar phase in the film's named orientation, in meV per formula unit": {"r²SCAN+rVV10": 7.8, "r²SCAN": 10.6, "PBEsol": 8.5, "LDA": 7.2, "HSE06": 13.9, "methods_agree_on_the_sign": "yes"}, "the antipolar orthorhombic (Pbca) phase's energy over that of the polar phase in the film's named orientation, in meV per formula unit": {"r²SCAN+rVV10": 1.7, "r²SCAN": 1.9, "PBEsol": 1.6, "LDA": 1.5, "HSE06": 0.7, "methods_agree_on_the_sign": "too close to tell"}, "the tetragonal (P4₂/nmc) phase's energy over that of the polar phase in the film's named orientation, in meV per formula unit": {"r²SCAN+rVV10": 9.0, "r²SCAN": 4.6, "PBEsol": 8.7, "LDA": 17.7, "HSE06": 5.6, "methods_agree_on_the_sign": "yes"}, "the polar phase's gap, in eV": {"r²SCAN+rVV10": 0.0, "r²SCAN": 0.0, "PBEsol": 0.01, "LDA": 0.0, "HSE06": 0.01, "methods_agree_on_the_sign": "too close to tell"}, "the polar phase's last filled and first empty levels, in eV": {"HSE06": [0.0, 0.0]}}, "phases": {"polar orthorhombic (Pca2₁)": {"search": "PET-MAD relaxed 17 starts, of which 17 kept this phase, and r²SCAN+rVV10 refined 1.", "r²SCAN+rVV10": {"a_b_c_A": [5.261, 5.054, 5.09], "angles_deg": [89.7, 90.0, 90.0], "volume_per_cation_site_A3": 33.83, "by_element": {"Er": {"coordination": 6.4, "bond_A": 2.248, "bader_charge_e": 2.2}, "Hf": {"coordination": 6.7, "bond_A": 2.131, "bader_charge_e": 2.73}, "Zr": {"coordination": 6.6, "bond_A": 2.142, "bader_charge_e": 2.69}, "O": {"coordination": 3.4, "bond_A": 2.14, "bader_charge_e": -1.36}}, "mean_anion_shifts_from_fluorite_A": {"tetragonal_along_a": 0.343, "polar_along_c": 0.272, "antipolar_along_c": 0.268}, "mean_stress_in_the_plane_GPa": 0.0, "rms_shift_from_the_pure_phase_A": 0.09}, "r²SCAN": {"a_b_c_A": [5.277, 5.065, 5.105], "angles_deg": [89.6, 90.0, 90.0]}, "PBEsol": {"a_b_c_A": [5.252, 5.049, 5.083], "angles_deg": [89.6, 90.0, 90.0]}, "LDA": {"a_b_c_A": [5.206, 5.011, 5.041], "angles_deg": [89.6, 90.0, 90.0]}, "gap_eV": {"r²SCAN+rVV10": 3.78, "r²SCAN": 3.86, "PBEsol": 3.39, "LDA": 3.35, "HSE06": 4.9}, "lowest_sites_found": [{"what": "anion vacancy", "bonded_sites": ["Er", "Hf", "Zr"], "nearest_dopant_A": 2.0}]}, "monoclinic (P2₁/c)": {"search": "PET-MAD relaxed 20 starts, of which 20 kept this phase, and r²SCAN+rVV10 refined 4.", "r²SCAN+rVV10": {"a_b_c_A": [5.261, 5.054, 5.293], "angles_deg": [98.5, 90.1, 90.0], "volume_per_cation_site_A3": 34.79, "by_element": {"Er": {"coordination": 6.8, "bond_A": 2.256, "bader_charge_e": 2.21}, "Hf": {"coordination": 6.6, "bond_A": 2.121, "bader_charge_e": 2.71}, "Zr": {"coordination": 6.6, "bond_A": 2.135, "bader_charge_e": 2.68}, "O": {"coordination": 3.4, "bond_A": 2.134, "bader_charge_e": -1.35}}, "mean_stress_in_the_plane_GPa": -1.1}, "r²SCAN": {"a_b_c_A": [5.277, 5.065, 5.322], "angles_deg": [98.7, 90.1, 90.0]}, "PBEsol": {"a_b_c_A": [5.252, 5.049, 5.299], "angles_deg": [98.9, 90.1, 90.0]}, "LDA": {"a_b_c_A": [5.206, 5.011, 5.249], "angles_deg": [98.9, 90.1, 90.0]}, "gap_eV": {"r²SCAN+rVV10": 4.15, "r²SCAN": 4.22, "PBEsol": 3.72, "LDA": 3.66, "HSE06": 5.27}, "last_filled_and_first_empty_levels'_shifts_from_the_polar_phase_eV": {"HSE06": [-0.06, 0.31]}, "lowest_sites_found": [{"what": "anion vacancy", "bonded_sites": ["Hf", "Hf", "Zr"], "nearest_dopant_A": 3.5}]}, "antipolar orthorhombic (Pbca)": {"search": "PET-MAD relaxed 18 starts, of which 18 kept this phase, and r²SCAN+rVV10 refined 2.", "r²SCAN+rVV10": {"a_b_c_A": [5.261, 5.054, 5.079], "volume_per_cation_site_A3": 33.76, "by_element": {"Er": {"coordination": 6.4, "bond_A": 2.25, "bader_charge_e": 2.2}, "Hf": {"coordination": 6.8, "bond_A": 2.136, "bader_charge_e": 2.73}, "Zr": {"coordination": 6.7, "bond_A": 2.149, "bader_charge_e": 2.69}, "O": {"coordination": 3.4, "bond_A": 2.145, "bader_charge_e": -1.36}}, "mean_stress_in_the_plane_GPa": 1.6}, "r²SCAN": {"a_b_c_A": [5.277, 5.065, 5.094]}, "PBEsol": {"a_b_c_A": [5.252, 5.049, 5.073]}, "LDA": {"a_b_c_A": [5.206, 5.011, 5.031]}, "gap_eV": {"r²SCAN+rVV10": 3.91, "r²SCAN": 3.99, "PBEsol": 3.5, "LDA": 3.46, "HSE06": 5.02}, "last_filled_and_first_empty_levels'_shifts_from_the_polar_phase_eV": {"HSE06": [-0.09, 0.03]}, "lowest_sites_found": [{"what": "anion vacancy", "bonded_sites": ["Er", "Hf", "Zr"], "nearest_dopant_A": 2.0}]}, "tetragonal (P4₂/nmc)": {"search": "PET-MAD relaxed 17 starts, of which 17 kept this phase, and r²SCAN+rVV10 refined 3.", "r²SCAN+rVV10": {"a_b_c_A": [5.261, 5.054, 5.093], "angles_deg": [91.0, 89.0, 90.0], "volume_per_cation_site_A3": 33.84, "by_element": {"Er": {"coordination": 7.5, "bond_A": 2.309, "bader_charge_e": 2.23}, "Hf": {"coordination": 6.4, "bond_A": 2.124, "bader_charge_e": 2.73}, "Zr": {"coordination": 6.6, "bond_A": 2.15, "bader_charge_e": 2.69}, "O": {"coordination": 3.3, "bond_A": 2.145, "bader_charge_e": -1.36}}, "mean_stress_in_the_plane_GPa": 1.3, "rms_shift_from_the_pure_phase_A": 0.21, "share_of_Hf_and_Zr_with_eight_bonds_of_those_that_vacancies_allow": 0.53}, "r²SCAN": {"a_b_c_A": [5.277, 5.065, 5.11], "angles_deg": [91.2, 88.7, 90.0]}, "PBEsol": {"a_b_c_A": [5.252, 5.049, 5.086], "angles_deg": [91.2, 88.9, 90.0]}, "LDA": {"a_b_c_A": [5.206, 5.011, 5.04], "angles_deg": [91.0, 88.9, 90.0]}, "gap_eV": {"r²SCAN+rVV10": 4.63, "r²SCAN": 4.6, "PBEsol": 4.1, "LDA": 4.13, "HSE06": 5.77}, "last_filled_and_first_empty_levels'_shifts_from_the_polar_phase_eV": {"HSE06": [-0.09, 0.78]}, "lowest_sites_found": [{"what": "anion vacancy", "bonded_sites": ["Hf", "Hf", "Zr", "Zr"], "nearest_dopant_A": 4.1}]}, "best-oriented polar": {"search": "PET-MAD relaxed 18 starts, of which 18 kept this phase, and r²SCAN+rVV10 refined 2.", "r²SCAN+rVV10": {"a_b_c_A": [5.261, 5.054, 5.09], "angles_deg": [89.7, 90.0, 90.0], "volume_per_cation_site_A3": 33.83, "by_element": {"Er": {"coordination": 6.4, "bond_A": 2.248, "bader_charge_e": 2.2}, "Hf": {"coordination": 6.7, "bond_A": 2.131, "bader_charge_e": 2.73}, "Zr": {"coordination": 6.6, "bond_A": 2.142, "bader_charge_e": 2.69}, "O": {"coordination": 3.4, "bond_A": 2.14, "bader_charge_e": -1.36}}, "mean_stress_in_the_plane_GPa": 0.0}, "r²SCAN": {"a_b_c_A": [5.277, 5.065, 5.105], "angles_deg": [89.6, 90.0, 90.0]}, "PBEsol": {"a_b_c_A": [5.252, 5.049, 5.083], "angles_deg": [89.6, 90.0, 90.0]}, "LDA": {"a_b_c_A": [5.206, 5.011, 5.041], "angles_deg": [89.6, 90.0, 90.0]}, "gap_eV": {"r²SCAN+rVV10": 3.78, "r²SCAN": 3.86, "PBEsol": 3.39, "LDA": 3.35, "HSE06": 4.9}, "last_filled_and_first_empty_levels'_shifts_from_the_polar_phase_eV": {"HSE06": [0.0, 0.0]}}, "non-polar orthorhombic (Pbcn)": {"not_found": "It wasn't found without stress, so it wasn't tried as a film."}}, "r²SCAN+rVV10_structure_of_the_polar_phase": {"cell_A": [[10.521, 0.0, 0.0], [0.0, 10.109, 0.0], [0.004, 0.062, 10.179]], "fractional_positions": {"Er": "0.0122 0.0054 0.0023; 0.2335 0.5158 0.2585", "Hf": "0.0156 0.0100 0.4985; 0.9811 0.2411 0.7497; 0.0153 0.5094 0.5035; 0.9843 0.7420 0.2498; 0.2646 0.2413 0.5017; 0.2661 0.7443 0.5020; 0.5013 0.2365 0.2592; 0.4854 0.2414 0.7512; 0.5140 0.5096 0.9969; 0.5134 0.5118 0.4967; 0.4839 0.7429 0.2484; 0.7338 0.0091 0.7519; 0.7655 0.2424 0.0000; 0.7677 0.2419 0.5020; 0.7669 0.7386 0.9967", "Zr": "0.9833 0.2441 0.2502; 0.0148 0.5088 0.0002; 0.9826 0.7409 0.7501; 0.2348 0.0115 0.2532; 0.2323 0.0059 0.7448; 0.2594 0.2326 0.9820; 0.2343 0.5080 0.7490; 0.2648 0.7415 0.9981; 0.5159 0.0077 0.0030; 0.5160 0.0062 0.5028; 0.4851 0.7410 0.7499; 0.7404 0.0068 0.2501; 0.7329 0.5112 0.2496; 0.7325 0.5074 0.7482; 0.7665 0.7430 0.5000", "O": "0.1419 0.1514 0.1270; 0.1172 0.1485 0.3759; 0.1309 0.1456 0.6220; 0.1198 0.1485 0.8666; 0.0703 0.4051 0.1761; 0.1762 0.4081 0.4441; 0.0627 0.4119 0.6860; 0.1870 0.4117 0.9369; 0.1267 0.6556 0.1234; 0.1147 0.6494 0.3793; 0.1347 0.6444 0.6249; 0.1160 0.6402 0.8734; 0.0697 0.9132 0.1980; 0.1870 0.9163 0.4377; 0.0645 0.9099 0.6773; 0.1880 0.9057 0.9211; 0.3854 0.1405 0.1266; 0.3710 0.1113 0.3754; 0.3851 0.1096 0.6244; 0.3678 0.1005 0.8726; 0.4172 0.3545 0.4054; 0.3156 0.3375 0.6800; 0.4283 0.3427 0.9273; 0.3860 0.6084 0.1234; 0.3716 0.6188 0.3804; 0.3829 0.6047 0.6252; 0.3668 0.6064 0.8741; 0.3223 0.8501 0.1737; 0.4330 0.8460 0.4264; 0.3190 0.8402 0.6768; 0.4374 0.8397 0.9300; 0.6380 0.1444 0.1286; 0.6215 0.1436 0.3807; 0.6353 0.1458 0.6290; 0.6134 0.1447 0.8787; 0.5523 0.4082 0.1746; 0.6734 0.4042 0.4247; 0.5631 0.4073 0.6732; 0.6786 0.4077 0.9276; 0.6322 0.6446 0.1245; 0.6154 0.6453 0.3741; 0.6314 0.6425 0.6227; 0.6172 0.6442 0.8743; 0.5670 0.9142 0.1838; 0.6842 0.9100 0.4306; 0.5666 0.9108 0.6815; 0.6831 0.9112 0.9321; 0.8803 0.1145 0.1304; 0.8674 0.1071 0.3788; 0.8836 0.1053 0.6251; 0.8595 0.1120 0.8717; 0.8127 0.3461 0.1773; 0.9278 0.3448 0.4296; 0.8156 0.3408 0.6774; 0.9334 0.3387 0.9300; 0.8816 0.6068 0.1247; 0.8656 0.6064 0.3743; 0.8824 0.6061 0.6248; 0.8634 0.5991 0.8743; 0.8197 0.8420 0.1740; 0.9329 0.8420 0.4295; 0.8138 0.8410 0.6800; 0.9288 0.8286 0.9248"}}, "notes_on_the_results": {"doubts": ["The cell that is listed as tetragonal is so only on average. It has distorted with the cell's own period, and only 53% of the Hf and Zr that could have eight bonds keep them. An undistorted tetragonal phase would lie higher."]}, "run_times": ["one phase's search with PET-MAD, and its r²SCAN+rVV10 relaxations in our DFT code, 10 runs (95 atoms): 553 to 2,681 s each on 8 vCPUs (AMD EPYC).", "tighter r²SCAN+rVV10 relaxations of the phases in our DFT code, 6 runs (95 atoms): 56 to 108 s each on 8 vCPUs (AMD EPYC 9755, Intel Xeon).", "one phase's r²SCAN+rVV10 relaxations in our DFT code as a clamped film, with starts and steps from PET-MAD, 5 runs (95 atoms): 205 to 1,107 s each on 8 vCPUs (AMD EPYC, AMD EPYC 9755, Intel Xeon).", "r²SCAN+rVV10 single points in our DFT code, with a search for lower electronic states and Bader charges (95 atoms): 2,466 s on 8 vCPUs (AMD EPYC 9755).", "the phases, bands and saddle relaxed again in r²SCAN, in our DFT code, with steps from PET-MAD (95 atoms): 3,809 s on 8 vCPUs (AMD EPYC 9755).", "tighter r²SCAN relaxations of the phases in our DFT code (95 atoms): 359 s on 8 vCPUs (AMD EPYC 9755).", "r²SCAN single points in our DFT code, with a search for lower electronic states (95 atoms): 2,133 s on 8 vCPUs (AMD EPYC 9755).", "the phases, bands and saddle relaxed again in PBEsol, in our DFT code, with steps from PET-MAD (95 atoms): 1,596 s on 8 vCPUs (AMD EPYC 9755).", "tighter PBEsol relaxations of the phases in our DFT code (95 atoms): 251 s on 8 vCPUs (AMD EPYC 9755).", "PBEsol single points in our DFT code, with a search for lower electronic states (95 atoms): 640 s on 8 vCPUs (AMD EPYC 9755).", "the phases, bands and saddle relaxed again in LDA, in our DFT code, with steps from PET-MAD (95 atoms): 2,097 s on 8 vCPUs (AMD EPYC 9755).", "tighter LDA relaxations of the phases in our DFT code (95 atoms): 259 s on 8 vCPUs (AMD EPYC 9755).", "LDA single points in our DFT code, with a search for lower electronic states (95 atoms): 451 s on 8 vCPUs (AMD EPYC 9755).", "HSE06 single points in our DFT code, with a search for lower electronic states (95 atoms): 74 s on one H100."]}